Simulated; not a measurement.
{"formula": "Na2LiCuF6", "space_group": "P2_1/c", "property": "electric field gradients and quadrupole couplings", "method": {"name": "r²SCAN", "program": "dft", "known_error": "In our tests on 74 crystals, none a known magnet or with a U, 83 quadrupole couplings lay typically 10% from the measured ones, but small ones can be far off, and in four salts with nearly degenerate d orbitals Fe's Mössbauer splittings were mostly 1.6 to 3 times too large."}, "notes": ["The gradients are for atoms at rest. Vzz is the tensor's principal value of largest size. A coupling is the size of eQVzz/h, for the isotope's tabulated quadrupole moment Q (Stone, IAEA, INDC(NDS)-0833, 2021). A site's number counts its element's sites in the structure's order.", "The gradients are those of the magnetic state, whose order, uneven filling of the orbitals or slight distortion can give a site a gradient or an asymmetry that the structure's symmetry forbids. Where it makes a site's atoms differ, the largest is given. An NQR line leaves out the hyperfine field of that order, which would split it.", "The remaining notes are on the crystal's structure and ground state.", "r²SCAN can choose the wrong magnetic order, or give one to a crystal that really has none."], "caution": "The crystal's structure or ground state is in some doubt; see the notes after the results.", "structure": {"cell": {"a": 5.264, "b": 5.431, "c": 9.151, "beta": 124.93}, "sites": [["Na", "4e", 0.2345, 0.057, 0.7492], ["Li", "2a", 0, 0, 0], ["Cu", "2d", 0.5, 0, 0.5], ["F", "4e", 0.1644, 0.1955, 0.4541], ["F", "4e", 0.26, 0.7132, 0.451], ["F", "4e", 0.3491, 0.0271, 0.2575]], "relaxed_in": "r²SCAN", "starting_structure": "a calculated one from the Alexandria database"}, "values": {"sites": {"Na": {"Vzz_1e21_V_per_m2": -0.55, "asymmetry": 0.2, "isotope": "23Na", "quadrupole_coupling_size_MHz": 1.38, "highest_NQR_line_MHz": 0.694}, "Li": {"Vzz_1e21_V_per_m2": -0.02, "asymmetry": 0.58, "isotope": "7Li", "quadrupole_coupling_size_MHz": 0.019, "highest_NQR_line_MHz": 0.01}, "Cu": {"Vzz_1e21_V_per_m2": -0.182, "asymmetry": 0.47, "Vzz_axis": "towards a neighbouring F", "isotope": "63Cu", "quadrupole_coupling_size_MHz": 0.97, "highest_NQR_line_MHz": 0.503}, "F1": {"Vzz_1e21_V_per_m2": 12.4, "asymmetry": 0.03}, "F2": {"Vzz_1e21_V_per_m2": 12.6, "asymmetry": 0.03}, "F3": {"Vzz_1e21_V_per_m2": 12.5, "asymmetry": 0.07}}}, "ground_state": {"method": "r²SCAN", "program": "dft", "energy_above_hull_meV_per_atom": 0, "magnetic_order": "antiferromagnetic"}, "notes_on_the_results": {"notes": ["By Löwdin's projections, Cu's d orbitals hold 8.78 electrons, and dxy + dx²−y² − (dxz + dyz)/2 − dz² is 0.00, with z along the axis of Vzz. These counts move charge from anions to cations, so they compare only between sites with like neighbours, and to about 0.03 electron. A positive imbalance makes Vzz more positive, but uneven p orbitals, which aren't counted, often outweigh it.", "The remaining notes are on the crystal's structure and ground state.", "Without a U, the gap in r²SCAN of a compound with moments on an open d shell can be several times too narrow."]}, "run_times": {"this_property": ["r²SCAN single point with electric field gradients (40 atoms, 96 k-points, spin-polarised): 47 s on 16 vCPUs (AMD EPYC).", "r²SCAN single point (40 atoms, 96 k-points, spin-polarised): 85 s on 16 vCPUs (AMD EPYC).", "Together these used 35 vCPU-minutes."]}}